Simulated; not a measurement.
{"formula": "Tl3LaSb2Se6", "space_group": "C2/m", "property": "orbital make-up of the electronic states", "method": {"name": "r²SCAN+rVV10, with Löwdin's projections of the states", "program": "our DFT code", "known_error": "In our tests on 61 crystals, our DFT code and VASP agreed within 0.05 eV on a centre and 1 point on a share nine times in ten, but another choice of orbitals often changes a share by 10 to 60% of itself, and typically moves a centre by 0.1 eV, or by 0.3 for an early metal's d and 0.7 for a metal's p."}, "notes": ["Our DFT code projects the states on free atoms' orbitals, made orthogonal by Löwdin's method, and our own script averages over energy, so counts and shares are approximate.", "A shell's centre is the mean energy of the middle 80% of its filled states, over all its element's atoms, and its marks are the means around their 10% and 90% points. Its count includes its share of the bonds, so a formally empty shell has one too.", "Energies are from the valence-band top, and states are counted down to −12 eV, or −17 for Tl 6s, Tl 6p, La 5d, Sb 5s, Sb 5p and Se 4p. A shell may have gaps between its marks, so its centre is a mean and needn't be a level. Weight in a distant band can pull a mark far out, and the centre too.", "The shares of the highest filled and the lowest empty state are means over any states that are degenerate with them. Those within 0.3 eV can differ, since a flatter band nearby can outweigh that state.", "The rest of the states lies in shells that aren't named, such as most elements' outer s, or in no orbital, as between the atoms. Most metals' empty p shells aren't projected on, so their neighbours' counts and shares take in part of that weight.", "The d shell of La is wide enough to take in part of the neighbours' states, so its weight in the filled states can be too high.", "The f shell of La is empty in the free atom, so its count is mixed in from other states, and its weight in the filled states depends much on the projection.", "These states are calculated without spin–orbit coupling, which would split Sb 5p, Se 4p and Tl 6p.", "The remaining notes are on the crystal's structure and ground state.", "Without spin–orbit coupling, a narrow gap in r²SCAN+rVV10 of a compound of Sb, Te, Hg or Tl can be too wide as well as too narrow.", "With spin–orbit coupling a gap in r²SCAN+rVV10 is usually too narrow, so it needn't be nearer the real one than the gap without."], "values": {"filled_shells": {"Tl 6s": {"electrons_per_atom": 1.9, "centre_eV": -4.62, "lower_mark_eV": -5.8, "upper_mark_eV": -0.9}, "Tl 6p": {"electrons_per_atom": 1.0, "centre_eV": null, "lower_mark_eV": null, "upper_mark_eV": -1.1}, "La 5d": {"electrons_per_atom": 1.8, "centre_eV": null, "lower_mark_eV": null, "upper_mark_eV": -0.5}, "La 4f": {"electrons_per_atom": 0.2, "centre_eV": -1.41, "lower_mark_eV": -3.4, "upper_mark_eV": -0.5}, "Sb 5s": {"electrons_per_atom": 1.9, "centre_eV": -8.12, "lower_mark_eV": -12.1, "upper_mark_eV": -0.7}, "Sb 5p": {"electrons_per_atom": 2.4, "centre_eV": null, "lower_mark_eV": null, "upper_mark_eV": -2.3}, "Se 4p": {"electrons_per_atom": 4.5, "centre_eV": -2.32, "lower_mark_eV": -5.2, "upper_mark_eV": -0.7}}, "shares_within_0.3_eV_of_the_valence_band_top_percent": {"Se 4p": 58, "Tl 6s": 14, "Sb 5s": 11, "La 5d": 8, "Tl 6p": 3, "Sb 5p": 2, "La 4f": 1, "the rest": 3}, "shares_within_0.3_eV_of_the_conduction_band_bottom_percent": {"Tl 6p": 47, "Sb 5p": 26, "Se 4p": 8, "La 4f": 2, "Tl 6s": 1, "the rest": 15}, "shares_of_the_highest_filled_state_percent": {"Se 4p": 50, "La 5d": 16, "Tl 6s": 15, "Sb 5s": 14, "Tl 6p": 1, "the rest": 3}, "shares_of_the_lowest_empty_state_percent": {"Tl 6p": 51, "Sb 5p": 27, "Se 4p": 3, "La 4f": 2, "the rest": 17}}, "structure": {"cell": {"a": 7.359, "b": 12.699, "c": 7.932, "beta": 107.9}, "sites": [["Tl", "2a", 0, 0, 0], ["Tl", "4g", 0, 0.3372, 0], ["La", "2d", 0, 0.5, 0.5], ["Sb", "4h", 0, 0.1662, 0.5], ["Se", "4i", 0.2237, 0, 0.7088], ["Se", "8j", 0.2448, 0.3279, 0.7152]], "relaxed_in": "r²SCAN+rVV10", "starting_structure": "a calculated one from the Alexandria database"}, "ground_state": {"method": "r²SCAN+rVV10", "program": "our DFT code", "energy_above_hull_meV_per_atom": 12, "magnetic_order": "none"}, "notes_on_the_results": {"notes": ["Part of Tl 6p lies far down, among the s bands, which pull its lower mark down to −12.9 eV, and can pull its centre too, which comes out at −4.37 eV, so neither is given as a value.", "Part of La 5d lies far down, among the s bands, which pull its lower mark down to −12.0 eV, and can pull its centre too, which comes out at −3.29 eV, so neither is given as a value.", "Part of Sb 5p lies far down, among the s bands, which pull its lower mark down to −10.4 eV, and can pull its centre too, which comes out at −4.06 eV, so neither is given as a value."]}, "run_times": {"this_property": ["Our DFT code, r²SCAN+rVV10 single point with density of states (12 atoms, 4×4×4 k-mesh, 648-point k-mesh for the density of states): 47 s on 16 vCPUs (Intel Xeon)."]}}